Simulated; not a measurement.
{"formula": "Y2IrPt3Ge4", "space_group": "P-4m2", "property": "orbital make-up of the electronic states", "method": {"name": "r²SCAN, with Löwdin's projections of the states", "program": "our DFT code", "known_error": "In our tests on 61 crystals, our DFT code and VASP agreed within 0.05 eV on a centre and 1 point on a share nine times in ten, but another choice of orbitals often changes a share by 10 to 60% of itself, and typically moves a centre by 0.1 eV, or by 0.3 for an early metal's d and 0.7 for a metal's p."}, "notes": ["Our DFT code projects the states on free atoms' orbitals, made orthogonal by Löwdin's method, and our own script averages over energy, so counts and shares are approximate.", "A shell's centre is the mean energy of the middle 80% of its filled states, over all its element's atoms, and its marks are the means around their 10% and 90% points. Its count includes its share of the bonds, so a formally empty shell has one too.", "Energies are from the Fermi level, and states are counted down to −12 eV, or −17 for Y 4d, Ge 4s and Ge 4p. A shell may have gaps between its marks, so its centre is a mean and needn't be a level. Weight in a distant band can pull a mark far out, and the centre too.", "Densities of states are of both spins, and are converged to about 5%, except beside narrow peaks and in dips. Those at the Fermi level are averaged over about 0.1 eV, so beside a steep edge they take in its tail.", "The rest of the states lies in shells that aren't named, such as most elements' outer s, or in no orbital, as between the atoms. Most metals' empty p shells aren't projected on, so their neighbours' counts and shares take in part of that weight.", "The d shell of Y is wide enough to take in part of the neighbours' states, so its weight in the filled states and at the Fermi level can be too high.", "These states are calculated without spin–orbit coupling, which would split Ir 5d and Pt 5d."], "structure": {"cell": {"a": 4.107, "c": 10.723}, "sites": [["Y", "2g", 0, 0.5, 0.2425], ["Ir", "1a", 0, 0, 0], ["Pt", "1b", 0.5, 0.5, 0], ["Pt", "2g", 0, 0.5, 0.6393], ["Ge", "1c", 0.5, 0.5, 0.5], ["Ge", "1d", 0, 0, 0.5], ["Ge", "2g", 0, 0.5, 0.8649]], "relaxed_in": "r²SCAN", "starting_structure": "a calculated one from the Alexandria database"}, "values": {"filled_shells": {"Y 4d": {"electrons_per_atom": 2.0, "centre_eV": -2.88, "lower_mark_eV": -8.2, "upper_mark_eV": -0.3}, "Ir 5d": {"electrons_per_atom": 8.1, "centre_eV": -3.31, "lower_mark_eV": -5.9, "upper_mark_eV": -1.5}, "Pt 5d": {"electrons_per_atom": 8.9, "centre_eV": -4.29, "lower_mark_eV": -6.2, "upper_mark_eV": -2.2}, "Ge 4s": {"electrons_per_atom": 1.4, "centre_eV": -9.54, "lower_mark_eV": -11.7, "upper_mark_eV": -2.8}, "Ge 4p": {"electrons_per_atom": 2.9, "centre_eV": -4.3, "lower_mark_eV": -7.5, "upper_mark_eV": -0.9}}, "states_at_the_fermi_level_per_eV_per_atom": 0.44, "mean_states_per_eV_per_atom_in_ranges_from_the_fermi_level": {"−1.5 to 0 eV": 0.43, "−0.3 to 0 eV": 0.41, "0 to 0.3 eV": 0.39, "0 to 1.5 eV": 0.41}, "shares_at_the_fermi_level_percent": {"Y 4d": 33, "Ge 4p": 27, "Pt 5d": 16, "Ir 5d": 10, "Ge 4s": 6, "the rest": 8}, "states_at_the_fermi_level_per_eV_per_atom_of_its_element": {"Y 4d": 0.73, "Ir 5d": 0.44, "Pt 5d": 0.23, "Ge 4s": 0.065, "Ge 4p": 0.3}}, "ground_state": {"method": "r²SCAN", "program": "our DFT code", "energy_above_hull_meV_per_atom": 14, "magnetic_order": "none"}, "notes_on_the_results": {"notes": ["Within 1.5 eV of the Fermi level the density of states, per eV and atom and averaged over about 0.1 eV, is highest (0.55) at −1.00 eV. Within 1.5 eV of the Fermi level it is lowest (0.32) at +1.10 eV."]}, "run_times": {"this_property": ["Our DFT code, r²SCAN single point with density of states (10 atoms, 324 k-points, 1,536-point k-mesh for the density of states): 34 s on 16 vCPUs (AMD EPYC)."]}}